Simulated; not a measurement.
{"formula": "Ba2UN3", "space_group": "Cmme", "property": "electric field gradients and quadrupole couplings", "method": {"name": "r²SCAN", "program": "dft", "known_error": "In our tests on 74 crystals, none a known magnet or with a U, 83 quadrupole couplings lay typically 10% from the measured ones, but small ones can be far off, and in four salts with nearly degenerate d orbitals Fe's Mössbauer splittings were mostly 1.6 to 3 times too large."}, "notes": ["The gradients are for atoms at rest. Vzz is the tensor's principal value of largest size. A coupling is the size of eQVzz/h, for the isotope's tabulated quadrupole moment Q (Stone, IAEA, INDC(NDS)-0833, 2021). A site's number counts its element's sites in the structure's order.", "Spin–orbit coupling is left out, which can move the gradients at and beside U. In our tests it moved some heavy elements' by next to nothing, and Bi's in Bi₂Se₃ by over half.", "The gradients are those of the magnetic state, whose order, uneven filling of the orbitals or slight distortion can give a site a gradient or an asymmetry that the structure's symmetry forbids. Where it makes a site's atoms differ, the largest is given. An NQR line leaves out the hyperfine field of that order, which would split it.", "The remaining notes are on the crystal's structure and ground state.", "A partly filled 5f shell has several states in r²SCAN, and a calculation can end in one that is up to 0.1 eV per atom above the lowest, with another gap and another ranking of the magnetic orders. In our tests against measurement, r²SCAN bound U₂N₃ too strongly, by 0.12 to 0.15 eV per atom, though it had UN's formation energy right.", "The ground state's moments on uranium are the spins alone, without the orbital moments that spin–orbit coupling brings. The real moments on uranium, and their order, may be quite different, or they may vanish.", "r²SCAN puts the filled 5f levels of uranium too high and the empty ones too low, so the real gap may be much wider than r²SCAN's.", "The ground state's two gaps alone don't show whether spin–orbit coupling has inverted the bands.", "With spin–orbit coupling a gap in r²SCAN is usually too narrow, unless the bands are inverted, so it needn't be nearer the real one than the gap without.", "r²SCAN can choose the wrong magnetic order, or give one to a crystal that really has none."], "caution": "Some of these results are doubtful; see the notes after them.", "structure": {"cell": {"a": 6.174, "b": 13.693, "c": 6.047}, "sites": [["Ba", "8m", 0, 0.0981, 0.2392], ["U", "4g", 0, 0.25, 0.7507], ["N", "4e", 0.25, 0.25, 0], ["N", "8m", 0, 0.1061, 0.7305]], "relaxed_in": "r²SCAN", "starting_structure": "a calculated one from the Alexandria database"}, "values": {"sites": {"Ba": {"Vzz_1e21_V_per_m2": -12.4, "asymmetry": 0.91, "isotope": "137Ba", "quadrupole_coupling_size_MHz": 70.7, "highest_NQR_line_MHz": 39.9}, "U": {"Vzz_1e21_V_per_m2": null}, "N1": {"Vzz_1e21_V_per_m2": 2.26, "asymmetry": 0.74, "Vzz_axis": "at 82° to its shortest bond (to U)", "isotope": "14N", "quadrupole_coupling_size_MHz": 1.12, "highest_NQR_line_MHz": 1.04}, "N2": {"Vzz_1e21_V_per_m2": -1.68, "asymmetry": 0.21, "Vzz_axis": "towards a neighbouring U", "isotope": "14N", "quadrupole_coupling_size_MHz": 0.831, "highest_NQR_line_MHz": 0.667}}}, "ground_state": {"method": "r²SCAN", "program": "dft", "energy_above_hull_meV_per_atom": 37, "magnetic_order": "antiferromagnetic"}, "notes_on_the_results": {"notes": ["In 10²¹ V/m², Vzz comes out as +28.4 (asymmetry 0.52) at U. That isn't given as a value, since the f shell may be partly filled, and this calculation can't be relied on for which of its orbitals are filled.", "By Löwdin's projections, N1's p orbital along the axis of Vzz holds 1.30 electrons, and the two across it 1.33 each on average; N2's p orbital along the axis of Vzz holds 1.31 electrons, and the two across it 1.33 each on average. These counts move charge from anions to cations, so they compare only between sites with like neighbours, and to about 0.03 electron. In our tests an imbalance of under 0.2 electron followed the gradient poorly.", "Where the asymmetry is near 1, Vzz's sign and axis say little."]}, "run_times": {"this_property": ["r²SCAN single point with electric field gradients (24 atoms, 72 k-points, spin-polarised): 62 s on 16 vCPUs (Intel Xeon).", "r²SCAN single point (24 atoms, 72 k-points, spin-polarised): 72 s on 16 vCPUs (Intel Xeon).", "Together these used 36 vCPU-minutes."]}}